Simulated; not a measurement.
{"formula": "Cu3Mg(OH)6Cl2", "space_group": "P-3m1", "property": "relaxed structure and ground state", "method": {"name": "LDA", "program": "dft", "in_general": "The crystal is relaxed with density functional theory in a plane-wave PAW code, using LDA, the local density approximation, with spin. DFT starts from a learned potential's guess (PET-MAD or PET-OMat) where that lies near the starting structure, and from the starting structure too where the guess goes far. A few collinear magnetic orders are tried wherever a moment survives, and the relaxation keeps the starting symmetry unless such an order lowers it. All this is at 0 K, for perfectly ordered crystals, without zero-point energy, spin–orbit coupling, a Hubbard U or long-range dispersion forces.", "caveats": ["Its PAW files were made for PBE, and in tests two programs' LDA formation energies typically differed by 0.01 eV per atom, and by 0.02 in oxides."]}, "caution": "Some of these results are doubtful; see the notes after them.", "values": {"volume_Å3_per_atom": 10.04, "density_g_per_cm3": 3.56, "formation_energy_eV_per_atom": -1.279, "band_gap_eV": 0.4, "least_direct_gap_eV": 0.48, "magnetic_order": "antiferromagnetic", "net_spin_moment_μB_per_formula_unit": 0.0, "largest_atomic_spin_moment_μB": 0.58}, "structure": {"cell": {"a": 6.1, "c": 5.61}, "sites": [["Cu", "3e", 0.5, 0, 0], ["Mg", "1a", 0, 0, 0], ["O", "6i", 0.1761, 0.8239, 0.1597], ["H", "6i", 0.2049, 0.7951, 0.3288], ["Cl", "2d", "1/3", "2/3", 0.6154]], "relaxed_in": "LDA", "starting_structure": "a measured one from the Crystallography Open Database", "before_relaxation": {"space_group": "P-3m1", "cell": {"a": 6.273, "c": 5.747}, "sites": [["Cu", "3e", 0.5, 0, 0], ["Mg", "1a", 0, 0, 0], ["O", "6i", 0.1759, 0.8241, 0.1558], ["H", "6i", 0.203, 0.797, 0.283], ["Cl", "2d", "1/3", "2/3", 0.6364]]}}, "measured": ["Measured at 293 K: a = 6.273 Å and c = 5.747 Å (Malcherek and Schlüter, Acta Crystallographica B, 2007; COD 2102738). The relaxed volume is 7.7% smaller. In the measured cell, the relaxed fractional coordinates put every atom but H within 0.13 Å of its measured place, and every H within 0.27 Å. A measured place of H is often rough, above all where it was found with X-rays, which hardly see H and put it too near the atom that it is bonded to."], "notes_on_the_results": {"notes": ["Relaxed Cu₃Mg(OH)₆Cl₂: space group P-3m1, 18 atoms in the primitive cell, 10.04 Å³ per atom, 3.56 g/cm³", "Neighbours: Cu has 4 O at 1.93 Å and 2 Cl at 2.78 Å [CuO₄Cl₂ octahedron, uneven bonds, angles 84 to 96°]. Mg has 6 O at 2.07 Å [MgO₆ octahedron, angles 77 to 103°]. O has 1 H at 1.00 Å, 2 Cu at 1.93 Å and 1 Mg at 2.07 Å. H has 1 O at 1.00 Å, and faces 1 Cl at 2.10 Å (O–H···Cl 158°). Cl has 3 H at 2.10 Å on other atoms and 3 Cu at 2.78 Å. The shortest Cu–Cu distance is 3.05 Å and Cu–Mg 3.05 Å.", "The strongest bonds, judged by their lengths, form layers, and the shortest contact between those is H–Cl at 2.10 Å. Between atoms other than H it is O–Cl at 3.05 Å.", "DFT ends in this structure both from the starting structure and from a learned potential's guess.", "Formation energy: −1.279 eV per atom, from fcc Cu (space group Fm-3m), hcp Mg (space group P6_3/mmc), O₂ molecules, H₂ molecules and Cl₂ molecules.", "Magnetism: antiferromagnetic, with no net moment. Spins are opposed in 1/3 of the Cu–Cu pairs at 3.05 Å. The spins form (100) layers 2.6 Å apart, two up and two down. The moments within atomic spheres, whose radii are about 0.4 of each atom's shortest bond and so grow with it, are Cu ±0.57; O ±0.08 and 0.00 μB.", "This is the lowest state found from eight collinear starts. On the structure relaxed from parallel spins, rougher runs with fewer k-points give the states these energies in meV per Cu, by the share of Cu–Cu pairs that are opposed: this order (1/3 at 3.05 Å, 2/3 at 5.28 Å and none at 5.61 Å), −4.5; 2/3 at 3.05 Å, 1/3 at 5.28 Å and all at 5.61 Å, −3.9; 2/3 at 3.05 Å, 1/3 at 5.28 Å and none at 5.61 Å, −3.8; none at 3.05 Å, none at 5.28 Å and all at 5.61 Å, −0.1; parallel, 0. With each relaxed and with the full k-points, this state lies 6.0 meV per Cu below parallel spins. The list leaves out further states, from +0.4 up. In the list, the state at 0 is a metal.", "This order shifts atoms by up to 0.03 Å, which is averaged out in the structure above.", "Band gap (LDA): 0.40 eV, indirect. The least direct gap is 0.48 eV. That is in the zone of the magnetic cell, which is twice as large as the crystal's primitive cell and folds its bands."]}, "run_times": {"this_calculation": ["LDA single point, 9 runs (18 atoms): from 5 s (5×5×5 k-mesh, light settings) to 34 s (288 k-points, spin-polarised) on 4 vCPUs (AMD EPYC), summing to 1.8 min.", "LDA single point, 6 runs (36 atoms, spin-polarised, light settings): from 6 s (75 k-points) to 27 s (72 k-points) on 16 vCPUs, summing to 74 s.", "LDA relaxation, 5 runs (spin-polarised): from 8 s (18 atoms, 576 k-points, 2 steps) to 67 s (36 atoms, 60 k-points, 6 steps) on 16 vCPUs, summing to 2.3 min.", "LDA relaxation (18 atoms, 4×4×4 k-mesh, spin-polarised, 7 steps): 31 s on 4 vCPUs (AMD EPYC).", "LDA single point with band energies, 2 runs (36 atoms, 288 k-points, spin-polarised): 73 s (bands at 120 k-points) and 2.0 min (bands at 39 k-points) on 16 vCPUs.", "Together these used 2.0 vCPU-hours."]}}